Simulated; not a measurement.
{"formula": "VIr3", "space_group": "Pm-3m", "property": "shifts of the vibrations at Γ with pressure", "method": {"name": "harmonic modes at Γ, from force constants by perturbation theory in r²SCAN, in cells with 2% less and more volume, with the shape and atoms relaxed", "program": "The DFT code, with our own scripts for the modes and their slopes", "known_error": "In our only test on a metal, Sb, the slope was nearly twice the measured one, while in 14 insulators without moments, half of 62 measured slopes, all under 10 cm⁻¹ per GPa, were met within 0.4."}, "notes": ["A Grüneisen parameter is −d ln ν/d ln V, and a slope is that times the frequency over the bulk modulus, both at zero pressure and 0 K.", "In our tests, two codes' Grüneisen parameters differed by up to 0.15 for lines above 170 cm⁻¹, and mostly by up to 0.4 for those from 90 to 150, and none under 90 was compared. For a line near 90 cm⁻¹ that pressure softens fast, they were −5.9 and −4.4.", "The k-points can move a metal's low modes far: in our tests a denser mesh raised one by half in one metal, and made a large imaginary one real in another.", "The values leave out spin–orbit coupling.", "The remaining notes are on the crystal's structure and ground state.", "A real form can lie above another if it is made at high pressure or temperature. DFT can also misrank two forms, as r²SCAN puts rutile above anatase, and hcp Co above bcc."], "caution": "Some of these results are doubtful; see the notes after them.", "values": {"highest_mode_slope_cm-1_per_GPa": 1.3, "highest_mode_gruneisen_parameter": 2.43, "least_gruneisen_parameter_of_modes_from_50_cm-1": 2.43, "modes": [{"frequency_cm-1": 120, "symmetry": "T2u", "allowed_in": "neither Raman nor infrared", "gruneisen_parameter": 2.8, "slope_cm-1_per_GPa": 1.0, "kinetic_energy_and_motion": "Ir 100%"}, {"frequency_cm-1": 128, "symmetry": "T1u", "allowed_in": "infrared", "gruneisen_parameter": 7.5, "slope_cm-1_per_GPa": 2.8, "kinetic_energy_and_motion": "V 79%, Ir 21%"}, {"frequency_cm-1": 183, "symmetry": "T1u", "allowed_in": "infrared", "gruneisen_parameter": 2.43, "slope_cm-1_per_GPa": 1.3, "kinetic_energy_and_motion": "Ir 87%"}], "bulk_modulus_GPa": 348}, "structure": {"cell": {"a": 3.81}, "sites": [["V", "1a", 0, 0, 0], ["Ir", "3c", 0, 0.5, 0.5]], "relaxed_in": "r²SCAN", "starting_structure": "a measured one from the Crystallography Open Database"}, "ground_state": {"method": "r²SCAN", "program": "dft", "energy_above_hull_meV_per_atom": 19, "magnetic_order": "none"}, "notes_on_the_results": {"notes": ["If it's really a metal, free electrons largely hide the infrared lines.", "A separate calculation of its harmonic spectrum, by frozen waves, found no imaginary mode at its own wavevectors.", "The remaining notes are on the crystal's structure and ground state.", "The crystal lies 19 meV per atom above another structure of this formula, one from the Materials Project in space group P6_3/mmc."]}, "run_times": {"this_property": ["r²SCAN relaxation in a fixed cell, 3 runs (4 atoms, 4,000 k-points, 1 step): 8 to 20 s each on 4 vCPUs, summing to 37 s.", "r²SCAN DFPT Γ-point phonons with their ground state, 3 runs (4 atoms, 3,456 k-points): 2.1 to 2.3 min each on 16 vCPUs (AMD EPYC), summing to 6.6 min.", "Together these used 1.8 vCPU-hours."]}}